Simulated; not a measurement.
{"formula": "PdRhTe", "space_group": "P2_1/m", "property": "plasma frequency and Fermi velocity", "method": {"name": "r²SCAN", "program": "The DFT code and BoltzTraP2 26.3.1", "known_error": "In our tests on 28 metals, its plasma frequencies missed the measured ones by 13% in the median and were mostly too high, most of all in the magnets Fe and FeSn, at 1.7 and 2.6 times the measured."}, "notes": ["BoltzTraP2 interpolated the bands from 531 irreducible k-points. The sums over the Fermi surface are at 300 K, without spin–orbit coupling. The plasma frequency is Drude's, unscreened. All electrons are taken to have one mean free path λ, which isn't calculated. Correlations that make electrons heavier are left out."], "values": {"plasma_frequency_eV": 4.07, "rms_fermi_velocity_1e5_m_per_s": 4.31, "resistivity_times_mean_free_path_1e-16_ohm_m2": 14.3, "lowest_plasma_frequency_eV": 3.06, "highest_plasma_frequency_eV": 4.99, "resistivity_times_mean_free_path_along_best_axis_1e-16_ohm_m2": 10.2, "resistivity_times_mean_free_path_along_worst_axis_1e-16_ohm_m2": 23.1}, "structure": {"cell": {"a": 4.277, "b": 4.062, "c": 6.231, "beta": 99.37}, "sites": [["Pd", "2e", 0.1539, 0.25, 0.1636], ["Rh", "2e", 0.7386, 0.25, 0.4985], ["Te", "2e", 0.2901, 0.25, 0.7626]], "relaxed_in": "r²SCAN", "starting_structure": "a calculated one from the Alexandria database"}, "ground_state": {"method": "r²SCAN", "program": "dft", "energy_above_hull_meV_per_atom": 43, "magnetic_order": "none"}, "notes_on_the_results": {"notes": ["The plasma frequency is 4.99 eV at 19° from [10−1], 3.94 along b and 3.06 at 2° from [101], with a root mean square of 4.07. On their own k-mesh, these sums have 0.61 states per eV and atom at the Fermi level.", "The resistivity times λ is 10.2 × 10⁻¹⁶ Ω m² at 19° from [10−1], 14.7 along b and 23.1 at 2° from [101], with a harmonic mean of 14.3."]}, "run_times": {"this_property": ["r²SCAN single point with band energies (6 atoms, 420 k-points, bands at 203 k-points): 17 s on 4 vCPUs (Intel Xeon).", "r²SCAN single point with band energies, 2 runs (6 atoms, 420 k-points): 9 s (bands at 531 k-points) and 11 s (bands at 320 k-points) on 16 vCPUs (AMD EPYC).", "BoltzTraP2, band interpolation and Boltzmann transport, 2 runs (6 atoms, 5 bands): 5 s (203 irreducible k-points) and 6 s (531 irreducible k-points) on 4 vCPUs (Intel Xeon).", "Together these used 7.2 vCPU-minutes."]}}